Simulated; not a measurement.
{"formula": "La2WTe6O18", "space_group": "P3c1", "property": "spin–orbit splittings at the band edges", "method": {"name": "r²SCAN with spin–orbit coupling", "program": "dft", "known_error": "In our tests on 11 semiconductors with no atom heavier than tellurium, r²SCAN's split-off energies were typically 5% under the measured ones (in Carrier and Wei, arXiv:cond-mat/0403409), while its gaps are usually too narrow, and its spin splittings have had only one test against measurement (Sakano et al., arXiv:1205.3005)."}, "notes": ["The bands, and so the gap, were made self-consistent with spin–orbit coupling, with no atom moved.", "Coordinates of k are in the reciprocal axes of the conventional cell.", "The remaining notes are on the crystal's structure and ground state.", "The gap in r²SCAN+rVV10 is typically 20 to 30% too narrow, by our tests."], "values": {"r²SCAN_gap_without_the_coupling_eV": 3.02, "r²SCAN_gap_with_the_coupling_eV": 2.98, "valence_top_at": "K", "conduction_bottom_at": "near k = (0.49, 0.03, 0)", "valence_spin_splitting_meV": 4, "conduction_spin_splitting_meV": 11, "conduction_spin_splitting_coefficient_α_eV_Å": 0.25}, "structure": {"cell": {"a": 6.794, "c": 20.144}, "sites": [["La", "2a", 0, 0, 0], ["La", "2b", "1/3", "2/3", 0.0136], ["W", "2c", "2/3", "1/3", 0.0349], ["Te", "6d", 0.0307, 0.3339, 0.1717], ["Te", "6d", 0.0344, 0.3324, 0.8416], ["O", "2a", 0, 0, 0.3497], ["O", "2b", "1/3", "2/3", 0.1544], ["O", "2c", "2/3", "1/3", 0.1243], ["O", "6d", 0.0482, 0.2979, 0.0803], ["O", "6d", 0.0918, 0.4295, 0.3166], ["O", "6d", 0.0949, 0.3624, 0.9316], ["O", "6d", 0.2414, 0.0044, 0.6953], ["O", "6d", 0.4228, 0.0848, 0.5044]], "relaxed_in": "r²SCAN+rVV10", "starting_structure": "a calculated one from the Alexandria database"}, "ground_state": {"method": "r²SCAN+rVV10", "program": "dft", "energy_above_hull_meV_per_atom": 3, "magnetic_order": "none"}, "notes_on_the_results": {"notes": ["Without the coupling, neither edge is a threefold level that lies clear of the other bands, so no split-off energy is given.", "Spins at the valence edge: the band's two branches lie 4.0 meV apart. The edge is a valley away from the k-points at which time reversal makes them meet, so it has no linear coefficient. Of such points the band comes nearest to the edge at M, 81 meV lower, near which its branches part by 2αk, with α of 0.13 eV Å along [0 1 0], 0.05 along [2 1 0], and next to nothing at right angles to both.", "Spins at the conduction edge: the band's two branches lie 11 meV apart. The edge lies 0.026 Å⁻¹ from M, where time reversal makes them meet, and 2.2 meV lower than the band there. Near M they part by 2αk, with a linear coefficient α of 0.25 eV Å along [0 1 0], 0.05 roughly along [2 1 0], and next to nothing at right angles to both. The spins keep mostly to one axis, roughly along [2 1 0]. Their component along it makes up 96% of their squared length, with each direction of k weighted by its splitting squared. The points that are equivalent to it, or nearly, have other axes, and over them all the share is 48%. Rashba's pattern makes up 32% of the spins' squared length, with the same weights."]}, "run_times": {"this_property": ["r²SCAN single point, 2 runs (54 atoms): 11 s (36 k-points) and 25 s (72 k-points) on 16 vCPUs (AMD EPYC).", "r²SCAN single point with band energies, 2 runs (54 atoms, 36 k-points): 28 s (bands at 15 k-points) and 31 s (bands at 11 k-points) on 16 vCPUs.", "r²SCAN+SOC single point with band energies (54 atoms, 36 k-points, with a search for the band edges over many further k-points): 5.9 min on 16 vCPUs (AMD EPYC).", "Together these used 2.0 vCPU-hours."]}}